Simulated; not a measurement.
{"formula": "SiSe2", "space_group": "I-42d", "property": "point defect", "of": {"defect": "interstitial Si"}, "method": {"name": "HSE06 supercell at one k-point, with the atoms held where r²SCAN+rVV10 left them after a search in PBEsol, and corrected for its size", "program": "VASP 6.6.1, with our DFT code for the band gap and the permittivities, and pydefect 0.10.1 for the correction"}, "notes": ["Charges from +4 to −4 were calculated, in a supercell of 48 atoms whose images lie 11.6 Å apart. There, at one mean-value k-point, away from Γ, VASP relaxed 35 defect structures with PBEsol, and then, with r²SCAN+rVV10, the best at each charge that the defect held. A relaxation stops, often at its first step in the second functional, once it is predicted to gain under 4 meV more in the first or 8 meV in the second, and that gain is counted. One that runs out of steps may have up to 50 meV left. The size correction (after Kumagai and Oba) uses a static permittivity of 7.8 to 8.6 by axis.", "Each charge's spin was chosen at a k-point that splits degenerate levels, and in PBEsol unless another came close there, so a higher one may be the true one. Only the nearest neighbours are listed, so longer bonds may be left out.", "The remaining notes are on the crystal's structure and ground state.", "The gap in r²SCAN+rVV10 is typically 20 to 30% too narrow, by our tests."], "caution": "Some of these results are doubtful; see the notes after them.", "structure": {"cell": {"a": 5.784, "c": 9.17}, "sites": [["Si", "4a", 0, 0, 0], ["Se", "8d", 0.2334, 0.25, 0.125]], "relaxed_in": "r²SCAN+rVV10", "starting_structure": "a calculated one from the Alexandria database"}, "values": {"host_band_gap_eV": 3.27, "stable_charges": [2, 0, -1, -2], "transition_levels": [{"charges": "+2/0", "above_valence_band_eV": 1.48, "below_conduction_band_eV": 1.8}, {"charges": "0/-1", "above_valence_band_eV": 1.92, "below_conduction_band_eV": 1.36}, {"charges": "-1/-2", "above_valence_band_eV": 2.42, "below_conduction_band_eV": 0.85}]}, "ground_state": {"method": "r²SCAN+rVV10", "program": "our DFT code", "energy_above_hull_meV_per_atom": 0, "magnetic_order": "none"}, "notes_on_the_results": {"notes": ["VASP then ran HSE06 on eight of the defect's structures and on the perfect cell, with the atoms held. Those are the states that were stable in r²SCAN or might become so, and the hybrid hasn't tested any other charge. The valence-band top is the perfect cell's highest level, moved by r²SCAN's step from its k-point to the true top, and the gap of 3.3 eV is HSE06's by our DFT code.", "As the Fermi level rises through the gap, the defect's charge goes from +2 to 0, then −1, then −2. (+2/0) lies 1.48 eV above the valence-band top and 1.80 eV below the conduction-band bottom. It takes more than one electron at once (negative U), and there the charge +1 lies 0.29 eV higher. (0/−1) lies 1.92 eV above the valence-band top and 1.36 eV below the conduction-band bottom. (−1/−2) lies 2.42 eV above the valence-band top and 0.85 eV below the conduction-band bottom.", "Counting from the valence-band top, the study from r²SCAN+rVV10's energies, in the same gap, has (+2/0) at 1.39 eV; (0/−1) at 1.76 eV; (−1/−2) at 2.36 eV.", "At a charge of +2, it has 6 Se at 2.60 to 3.03 Å. At a charge of 0, it has 2 Se at 2.33 to 2.75 Å and 1 Si at 2.34 Å, and one Se atom has moved 0.9 Å away from it. At a charge of −1, with one unpaired electron and 45% of the atoms' spin on one Si, it has 1 Se at 2.22 Å and 2 Si at 2.31 Å, and one Se atom has moved 1.7 Å away from it. At a charge of −2, it has 1 Se at 2.28 Å and 2 Si at 2.30 Å, and one Se atom has moved 1.7 Å away from it.", "At a charge of −4 at least one starting structure didn't settle, or rearranged the whole cell, and is left out.", "HSE06 often makes so wide a gap too narrow, by a few tenths of an eV or, in the widest, by over 2 eV, so levels may lie further from one edge or both than is given, and one just inside the true gap may be missed.", "Another form of this crystal is 4 meV per atom lower, so this one may be unstable to a distortion that this supercell can't hold."], "on_the_method": {"known_error": "This sort of defect wasn't checked systematically, but donors' levels deeper than 0.1 eV were 0.3 eV from measured ones on average, and anion vacancies' 0.5 eV."}}, "run_times": {"this_property": ["Our DFT code, r²SCAN single point, 2 runs (6 atoms): 6 s (75 k-points) and 8 s (245 k-points) on 4 vCPUs (AMD EPYC).", "Our DFT code, r²SCAN single point with band energies, 3 runs (6 atoms, 75 k-points): from 7 s (bands at 17 k-points) to 12 s (bands at 60 k-points) on 4 vCPUs (AMD EPYC), summing to 27 s.", "Our DFT code, HSE06 single point with band energies (6 atoms, 75 k-points, bands at 4 k-points): 46 s on 16 vCPUs (Intel Xeon).", "Our DFT code, r²SCAN single point with band energies (6 atoms, 5×5×5 k-mesh, bands at 4 k-points): 12 s on 4 vCPUs (Intel Xeon).", "Our DFT code, r²SCAN DFPT Γ-point phonons, permittivity and Born charges with their ground state (6 atoms, 5×5×5 k-mesh, further k-points of its own for the field's response): 9 s on 16 vCPUs (AMD EPYC).", "pydefect, finite-size charge corrections, 44 runs: 2 to 3 s each on 4 vCPUs, summing to 1.8 min.", "Its runs, timed or not, include those on the perfect crystal, and the semilocal search for the defect's structures."]}}